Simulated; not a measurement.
{"formula": "Hf2TiZnN", "space_group": "P4/mmm", "property": "electric field gradients and quadrupole couplings", "method": {"name": "r²SCAN", "program": "dft", "known_error": "In our tests on 74 crystals, none a known magnet or with a U, 83 quadrupole couplings lay typically 10% from the measured ones, but small ones can be far off, and in four salts with nearly degenerate d orbitals Fe's Mössbauer splittings were mostly 1.6 to 3 times too large."}, "notes": ["The gradients are for atoms at rest. Vzz is the tensor's principal value of largest size. A coupling is the size of eQVzz/h, for the isotope's tabulated quadrupole moment Q (Stone, IAEA, INDC(NDS)-0833, 2021).", "Spin–orbit coupling is left out, which can move the gradients at and beside Hf. In our tests it moved some heavy elements' by next to nothing, and Bi's in Bi₂Se₃ by over half.", "The gradients are those of the magnetic state, whose order, uneven filling of the orbitals or slight distortion can give a site a gradient or an asymmetry that the structure's symmetry forbids. Where it makes a site's atoms differ, the largest is given. An NQR line leaves out the hyperfine field of that order, which would split it.", "The remaining notes are on the crystal's structure and ground state.", "r²SCAN can give a metal moments that are too large, or that the real one lacks, and can choose the wrong order."], "caution": "Some of these results are doubtful; see the notes after them.", "structure": {"cell": {"a": 4.408, "c": 4.037}, "sites": [["Hf", "2e", 0, 0.5, 0.5], ["Ti", "1a", 0, 0, 0], ["Zn", "1c", 0.5, 0.5, 0], ["N", "1b", 0, 0, 0.5]], "relaxed_in": "r²SCAN", "starting_structure": "a calculated one from the Alexandria database"}, "values": {"sites": {"Hf": {"Vzz_1e21_V_per_m2": -32.8, "asymmetry": 0.02, "isotope": "177Hf", "quadrupole_coupling_size_MHz": 2674, "highest_NQR_line_MHz": 573}, "Ti": {"Vzz_1e21_V_per_m2": -11.1, "asymmetry": 0.0, "isotope": "49Ti", "quadrupole_coupling_size_MHz": 66.6, "highest_NQR_line_MHz": 14.3}, "Zn": {"Vzz_1e21_V_per_m2": -1.25, "asymmetry": 0.0, "isotope": "67Zn", "quadrupole_coupling_size_MHz": 3.7, "highest_NQR_line_MHz": 1.11}, "N": {"Vzz_1e21_V_per_m2": -1.66, "asymmetry": 0.0, "Vzz_axis": "along c (towards a neighbouring Ti)", "isotope": "14N", "quadrupole_coupling_size_MHz": 0.822, "highest_NQR_line_MHz": 0.617}}}, "ground_state": {"method": "r²SCAN", "program": "dft", "energy_above_hull_meV_per_atom": 102, "magnetic_order": "antiferromagnetic"}, "notes_on_the_results": {"notes": ["By Löwdin's projections, N's p orbital along the axis of Vzz holds 1.44 electrons, and the two across it 1.40 each on average. These counts move charge from anions to cations, so they compare only between sites with like neighbours, and to about 0.03 electron. In our tests an imbalance of under 0.2 electron followed the gradient poorly.", "At Hf, Ti and Zn, a coarser mesh of k-points may change the gradient by up to a quarter, or by 0.04 × 10²¹ V/m² where it is small."]}, "run_times": {"this_property": ["r²SCAN single point with electric field gradients, 2 runs (10 atoms, spin-polarised): 21 s (1,100 k-points) and 31 s (2,560 k-points) on 16 vCPUs (AMD EPYC).", "r²SCAN single point (10 atoms, 576 k-points, spin-polarised): 39 s on 16 vCPUs (Intel Xeon).", "Together these used 24 vCPU-minutes."]}}